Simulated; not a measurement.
{"property": "formation energy and charge levels of a defect in a 2D semiconductor or insulator", "host": "monolayer MoSe₂ (2H)", "formula": "MoSe2", "defect": "Ti on a site of Mo beside an adatom of H", "symbol": "Ti_Mo–H_ad", "series": ["Atoms on a site of Mo, beside an adatom of H, in monolayer MoSe₂, with what is put in changing", "Monolayers with Ti on the site of a cation beside H as an adatom, with the host changing"], "method": "Plane-wave PAW DFT in our DFT code, on a free-standing monolayer that repeats only in its plane, with no symmetry and no vibrations. r²SCAN+rVV10 made 100 rough relaxations in a cell of 48 sites at one k-point, from different sites, remade bonds, random moves and net spins, and from the lowest neutral shapes among 120 relaxations in the learned potential PET-MAD and in another. r²SCAN+rVV10 relaxed the lowest few at each charge in the main cell of 108 sites at Γ, and HSE06, which has no dispersion here, relaxed the lowest few of those, and each charge's shape at the next. r²SCAN+rVV10 also tried HSE06's lowest. rev-vdW-DF2 relaxed only r²SCAN+rVV10's lowest, or failing that HSE06's. Each of these three functionals has its own lattice, which is held. Forces were brought under 0.025 eV/Å. The charges from −2 to +2 were tried. The screened hybrid is a single point on HSE06's structure. It is r²SCAN with a share of exact exchange that follows the sheet's calculated screening, from 6% at short range to 100% at long range. Spin–orbit coupling is only in the values that name it, which are single points with any moment along the normal. Each listed charge's lowest state in the main cell was tested by our DFT code's search for lower electronic states. A charged cell is corrected to a lone defect by our own form of the dielectric-slab correction (after Komsa and others, Phys. Rev. X 4, 031044), with r²SCAN+rVV10's static polarisabilities and the far atoms' potentials.", "lab_check_and_known_error": "This kind missed its lab check for levels, sites and ionisation energies, and passed it for the type of doping. The levels were measured by tunnelling in Mo and W dichalcogenides on substrates, while these sheets are free, and are themselves uncertain by 0.1 to 0.35 eV. With spin–orbit shifts added, HSE06's one-electron levels missed 21 measured depths by 0.30 eV on average (14% of the gap, against a mark of 10%), mostly by being shallower, and ordered 87% of clearly different pairs rightly. Its charge transition levels missed 12 by 0.29 eV (15%), the screened hybrid's by 0.27 (14%), and both ordered only 55% rightly. HSE06 had the measured type of doping in 24 of 26 cases, and the site, shape or spin in 10 of 14, some of them measured on thicker crystals, and two hosts' ionisation energies missed by 3% on average. Before doubtful measurements were set aside those were 25 of 29, 10 of 15 and, for three hosts, 6%. No formation energy was checked against a measurement. In r²SCAN+rVV10, and mostly in Mo and W dichalcogenides, a cell about twice as large moved formation energies and levels by 0.02 eV on average (under 1% of the mean energy or gap), though a shallow carrier's can move by 0.2. In that functional VASP repeated 49 formation energies to 0.02 eV on average (0.7% of their mean size), and 99 levels to under 0.01 eV (0.3% of the gap). In 59 cases from across this kind, a search with three times the starts found an HSE06 state that was over 0.1 eV lower (4% of a typical gap) at 10 of 195 charges, by up to 0.85 eV, though at none in a Mo or W dichalcogenide.", "definitions": "A defect counts as named while its guests stay near their sites and no other atom leaves its own by most of a bond. Other defects of the same atoms, such as swaps, weren't searched in full. Charge transition levels are thermodynamic, between the lowest shapes and spins found at each charge, and include the weakly screened energy of charging a sheet in vacuum. Of the band gaps, only the screened hybrid's and G₀W₀'s have that energy too, so a level just beyond another method's edge (a negative depth) can be inside a free sheet's gap. The screened hybrid's depths can be a few tenths of an eV too large, as its gap is mostly wider than G₀W₀'s and lacks spin–orbit coupling. A substrate or a dielectric would narrow the gap, and make donors and acceptors shallower. A carrier spreads over the cell if its mean weight on the outer half of the atoms is over 60% of that on all. A charge that is only such a carrier isn't counted, and a method that doesn't hold a charge has no value for its levels. A defect that is positive at mid-gap acts as a donor, and one that is negative as an acceptor, while a neutral one may still be a deep trap. There two charges are given where a level lies within 0.1 eV, and a neutral defect's spread carrier counts as given up. The screening length is 2π times the in-plane polarisability. One-electron levels are Kohn–Sham eigenvalues above that method's valence band, aligned by the far atoms with no charge correction. They're among the ten bands on either side of the last filled one, less those that spread over the cell. Without spin or spin–orbit coupling each holds two electrons. HSE06's solid reservoirs have r²SCAN+rVV10's cells, which are scaled to its own minimum unless they hold layers, chains or molecules. In a limit that is rich in one of the host's elements, the monolayer sets the other's, and no further compound is considered. A method in which the monolayer is unstable against its elements has no such limits. Heights count from the bent sheet, and nearest atoms are in Å from the defect's middle, with z along the normal. Moments are Hirshfeld's. A small v is a vacancy.", "notes": ["In HSE06 and r²SCAN+rVV10 neutral Ti_Mo–H_ad is metastable, since the same atoms are lower as another defect, which is described at the end. No barrier between them was calculated, and no other neutral value is of that form.", "Ti_Mo–H_ad(+1) is counted, in r²SCAN+rVV10 and the runs that start from it, with a net spin of 0 μB and another shape. There: One Ti lies on a site of Mo, with 1 H at 1.91 Å, 6 Se at 2.50, 2.54 (×2), 2.58 (×2) and 2.71 Å and 6 Mo at 3.31 (×2), 3.34 (×2) and 3.39 (×2) Å. One H lies 1.86 Å along the normal and 0.50 Å sideways from a site of Mo, with 1 Se at 1.60 Å and 1 Ti at 1.91 Å. The Ti and the H are 1.92 Å apart.", "In HSE06 the level to the charge +2 lies well inside the valence band, and isn't listed.", "In r²SCAN+rVV10 the level to the charge -2 lies well inside the conduction band, and isn't listed."], "host_values": {"lattice_constants_Å": {"HSE06": [3.281], "r²SCAN+rVV10": [3.304], "rev-vdW-DF2": [3.304]}, "bonds_in_HSE06_Å": {"Mo–Se": [2.51]}, "band_gap_eV": {"HSE06": 1.98, "screened hybrid": 2.44, "r²SCAN+rVV10": 1.57, "rev-vdW-DF2": 1.49, "r²SCAN+rVV10 with spin–orbit coupling": 1.46, "G₀W₀ from r²SCAN, on HSE06's structure": 2.18}, "valence_band_from_the_vacuum_eV": {"HSE06": -5.72, "screened hybrid": -5.99, "r²SCAN+rVV10": -5.58, "rev-vdW-DF2": -5.53, "r²SCAN+rVV10 with spin–orbit coupling": -5.48}, "static_screening_length_in_r²SCAN+rVV10_Å": 49.5, "carriers_trapped_by_the_perfect_sheet": {"about": "In the same cells and methods, the sheet with no defect was searched for a pair of holes or of electrons that traps itself, from joined atoms and broken bonds, and in HSE06 for a single carrier, from a few distortions. A positive depth means that they are lower trapped than in the band, and a negative one that the state is metastable. No barrier to trapping was calculated, and none of this was checked against a measurement.", "states": [{"carriers": "an electron", "structure_in_HSE06": "No bond is made or broken. The largest moment is 0.53 μB, on Mo.", "transition": "(0/-1)", "below_the_conduction_band_eV": {"HSE06": -0.29, "screened hybrid": -0.07}}]}, "formation_energy_eV_per_formula_unit": {"HSE06": -2.31, "r²SCAN+rVV10": -2.05, "rev-vdW-DF2": -1.85}}, "formation_energy_when_neutral_eV": {"caution": "Some of these results are doubtful; see the notes after them.", "from hcp Ti, H₂ gas and bcc Mo": {"HSE06": 0.15, "r²SCAN+rVV10": 0.04, "rev-vdW-DF2": 0.19}, "on the two limits": "They are lower bounds, since a guest's own compounds with the host's elements may form first, which can raise them by several eV.", "Mo-rich, with Ti from hcp Ti and H from H₂ gas": {"HSE06": 0.15, "r²SCAN+rVV10": 0.04, "rev-vdW-DF2": 0.19}, "Se-rich, with Ti from hcp Ti and H from H₂ gas": {"HSE06": -2.16, "r²SCAN+rVV10": -2.01, "rev-vdW-DF2": -1.65}, "notes_on_the_results": {"caution": ["At the charge 0 the same atoms were 0.7 eV lower as another defect, in HSE06, which isn't counted."]}}, "energy_to_part_it_into_its_two_neutral_defects_eV": {"HSE06": 1.3, "r²SCAN+rVV10": 1.25, "rev-vdW-DF2": 1.34}, "charge_with_the_Fermi_level_at_mid_gap": {"HSE06": "-1", "screened hybrid": "-1", "r²SCAN+rVV10": "-1", "rev-vdW-DF2": "-1"}, "charges_stable_within_the_gap": {"HSE06": [0, -1], "screened hybrid": [1, 0, -1]}, "charge_transition_levels": [{"transition": "(+1/0)", "caution": "Some of these results are doubtful; see the notes after them.", "from_the_vacuum_eV": {"HSE06": -5.8, "screened hybrid": -5.83, "r²SCAN+rVV10": -5.78, "rev-vdW-DF2": -5.74}, "above_the_valence_band_eV": {"HSE06": -0.08, "screened hybrid": 0.15, "r²SCAN+rVV10": -0.2, "rev-vdW-DF2": -0.21}, "below_the_conduction_band_eV": {"HSE06": 2.05, "screened hybrid": 2.28, "r²SCAN+rVV10": 1.77, "rev-vdW-DF2": 1.7}, "notes_on_the_results": {"caution": ["At the charge +1, r²SCAN+rVV10 has another shape or spin than HSE06, and rev-vdW-DF2 starts from that. At the charge +1 the same atoms were 0.9 eV lower as another defect, in r²SCAN+rVV10's rough search, which isn't counted. At the charge 0 the same atoms were 0.7 eV lower as another defect, in HSE06, which isn't counted."]}}, {"transition": "(0/-1)", "caution": "Some of these results are doubtful; see the notes after them.", "from_the_vacuum_eV": {"HSE06": -4.98, "screened hybrid": -5.0, "r²SCAN+rVV10": -5.0, "rev-vdW-DF2": -5.02, "r²SCAN+rVV10 with spin–orbit coupling": -4.98}, "above_the_valence_band_eV": {"HSE06": 0.74, "screened hybrid": 0.99, "r²SCAN+rVV10": 0.58, "rev-vdW-DF2": 0.51, "r²SCAN+rVV10 with spin–orbit coupling": 0.5}, "below_the_conduction_band_eV": {"HSE06": 1.24, "screened hybrid": 1.45, "r²SCAN+rVV10": 0.99, "rev-vdW-DF2": 0.98, "r²SCAN+rVV10 with spin–orbit coupling": 0.97}, "notes_on_the_results": {"caution": ["At the charge 0 the same atoms were 0.7 eV lower as another defect, in HSE06, which isn't counted. At the charge -1 the same atoms were 0.7 eV lower as another defect, in r²SCAN+rVV10's rough search, which isn't counted."]}}], "agreement_of_the_methods": "HSE06, r²SCAN+rVV10 and rev-vdW-DF2 agree on the sign of the formation energy from the elements, and span 0.15 eV, or 79% of the largest. HSE06, screened hybrid, r²SCAN+rVV10 and rev-vdW-DF2 agree on its charge at mid-gap. From the vacuum, the 4 functionals' (+1/0) levels span 0.09 eV, or 5% of HSE06's gap. From the vacuum, the 4 functionals' (0/-1) levels span 0.04 eV, or 2% of HSE06's gap.", "states": [{"charge": 1, "method": "HSE06", "net_spin_μB": 2, "structure": "One Ti lies 0.18 Å sideways from a site of Mo, with 6 Se at 2.50 (×4), 2.56 and 2.58 Å and 6 Mo at 3.17 (×2), 3.35 (×2) and 3.58 (×2) Å. One H lies 1.30 Å beyond the sheet's outer plane of atoms, in line with a site of Se along the normal, with 1 Se at 1.48 Å. The Ti and the H are 3.74 Å apart.", "largest_moments_μB": ["Mo 0.41", "Mo 0.41", "Mo 0.32", "Mo 0.32", "Ti 0.22", "Se 0.06"], "Bader_charges_e": ["Ti +1.59", "H -0.01"], "one_electron_levels_in_the_gap_eV": {"HSE06": ["1.64: up, empty, 72% on Mo, 25% on Se", "1.80: up, empty, 57% on Mo, 33% on Se, 9% on Ti", "1.93: up, empty, 67% on Mo, 33% on Se", "0.61 (×2): down, empty, 58% on Mo, 30% on Se, 11% on Ti"]}, "charge_correction_eV": 0.75, "nearest_atoms": ["Ti 1.00 0.58 0.02", "H -1.00 -0.58 2.96", "Se -0.81 -0.47 1.50", "Se -0.80 -0.46 -1.51", "Se 2.53 -0.48 -1.64", "Se 0.85 2.43 -1.64", "Se 0.86 2.45 1.67", "Se 2.55 -0.48 1.67", "Mo 4.17 0.51 0.01", "Mo 2.53 3.35 0.01", "Mo -0.80 3.40 0.01", "Mo 2.55 -2.40 0.01", "Se -2.48 -3.35 1.70", "Se -4.14 -0.47 1.70", "Mo -2.57 0.50 0.02", "Mo -0.85 -2.48 0.02", "Se -2.45 2.42 1.66", "Se 0.87 -3.33 1.66"], "next_states_found": [{"higher_by_eV": {"HSE06": 0.06}, "net_spin_μB": 2, "structure": "One Ti lies 0.05 Å sideways from a site of Mo, with 1 H at 1.95 Å, 6 Se at 2.48, 2.50, 2.54 (×2), 2.59 and 2.76 Å and 6 Mo at 3.26, 3.28, 3.35, 3.37 and 3.41 (×2) Å. One H lies 1.87 Å along the normal and 0.56 Å sideways from a site of Mo, with 1 Se at 1.57 Å and 1 Ti at 1.95 Å. The Ti and the H are 1.96 Å apart."}, {"higher_by_eV": {"HSE06": 0.06}, "net_spin_μB": 0, "structure": "One Ti lies 0.05 Å sideways from a site of Mo, with 1 H at 1.94 Å, 6 Se at 2.48, 2.50, 2.55 (×2), 2.59 and 2.74 Å and 6 Mo at 3.26, 3.28, 3.35 (×2) and 3.41 (×2) Å. One H lies 1.87 Å along the normal and 0.55 Å sideways from a site of Mo, with 1 Se at 1.57 Å and 1 Ti at 1.94 Å. The Ti and the H are 1.94 Å apart. Its moments are opposed (a broken-symmetry state), so this isn't a true gap between multiplets."}]}, {"charge": 0, "method": "HSE06", "net_spin_μB": 1, "structure": "One Ti lies 0.05 Å sideways from a site of Mo, with 1 H at 1.92 Å, 6 Se at 2.48, 2.53 (×2), 2.57 (×2) and 2.70 Å and 6 Mo at 3.26 (×2), 3.32 (×2) and 3.40 (×2) Å. One H lies 1.87 Å along the normal and 0.51 Å sideways from a site of Mo, with 1 Se at 1.58 Å and 1 Ti at 1.92 Å. The Ti and the H are 1.92 Å apart.", "largest_moments_μB": ["Mo 0.37", "Mo 0.37", "Ti 0.12"], "Bader_charges_e": ["Ti +1.58", "H -0.08"], "one_electron_levels_in_the_gap_eV": {"HSE06": ["1.88: up, empty, 75% on Mo, 24% on Se", "0.73: down, empty, 58% on Mo, 29% on Se, 12% on Ti"], "r²SCAN+rVV10 with spin–orbit coupling": ["0.25: empty"]}, "nearest_atoms": ["Ti -0.20 0.11 0.04", "H 0.20 -0.11 1.91", "Se 1.56 -0.91 1.81", "Se -0.25 2.10 1.67", "Se -1.95 -0.84 1.66", "Se 1.41 -0.82 -1.60", "Se -0.24 2.04 -1.60", "Se -1.89 -0.82 -1.60", "Mo 1.39 -2.74 0.06", "Mo 3.06 0.16 0.06", "Mo 1.44 3.00 0.03", "Mo -1.89 -2.75 0.03", "Mo -1.89 3.06 0.01", "Mo -3.60 0.10 0.01", "Se 3.06 2.06 1.69", "Se -0.26 -3.69 1.69"], "next_states_found": [{"higher_by_eV": {"HSE06": 0.06}, "net_spin_μB": 1, "structure": "One Ti lies 0.16 Å sideways from a site of Mo, with 6 Se at 2.48 (×2), 2.53 (×3) and 2.56 Å and 6 Mo at 3.16, 3.23, 3.25, 3.41, 3.48 and 3.57 Å. One H lies 1.30 Å beyond the sheet's outer plane of atoms, in line with a site of Se along the normal, with 1 Se at 1.47 Å. The Ti and the H are 3.73 Å apart."}]}, {"charge": -1, "method": "HSE06", "net_spin_μB": 0, "structure": "One Ti lies on a site of Mo, with 1 H at 1.90 Å, 6 Se at 2.51 (×3), 2.55 (×2) and 2.71 Å and 6 Mo at 3.31 (×4) and 3.33 (×2) Å. One H lies 1.83 Å along the normal and 0.46 Å sideways from a site of Mo, with 1 Se at 1.61 Å and 1 Ti at 1.90 Å. The Ti and the H are 1.90 Å apart.", "Bader_charges_e": ["Ti +1.57", "H -0.07"], "one_electron_levels_in_the_gap_eV": {"HSE06": ["0.20 (×2): filled, 65% on Mo, 26% on Se, 8% on Ti"], "r²SCAN+rVV10 with spin–orbit coupling": ["0.06 (×2): filled", "0.19 (×2): filled"]}, "charge_correction_eV": 0.72, "nearest_atoms": ["Ti -0.19 0.13 0.03", "H 0.19 -0.13 1.87", "Se 1.60 -0.91 1.78", "Se -1.89 -0.85 1.68", "Se -0.19 2.09 1.67", "Se 1.46 -0.83 -1.58", "Se -1.83 -0.83 -1.62", "Se -0.18 2.03 -1.62", "Mo -1.84 3.00 0.01", "Mo -3.50 0.13 0.02", "Mo 1.48 3.00 0.03", "Mo -1.84 -2.75 0.03", "Mo 3.13 0.14 0.05", "Mo 1.47 -2.75 0.05", "Se -0.20 -3.68 1.68", "Se 3.11 2.05 1.68"]}], "lowest_neutral_shapes_of_the_search": [{"method": "r²SCAN+rVV10, roughly, in the small cell", "above_the_lowest_eV": 0.0, "net_spin_μB": 1, "structure": "One Ti lies 0.05 Å sideways from a site of Mo, with 1 H at 1.91 Å, 6 Se at 2.49, 2.54 (×2), 2.58 (×2) and 2.70 Å and 6 Mo at 3.29 (×2), 3.33 (×2) and 3.41 (×2) Å. One H lies 1.85 Å along the normal and 0.50 Å sideways from a site of Mo, with 1 Se at 1.60 Å and 1 Ti at 1.91 Å. The Ti and the H are 1.90 Å apart."}, {"method": "r²SCAN+rVV10, roughly, in the small cell", "above_the_lowest_eV": 0.08, "net_spin_μB": 1, "structure": "One Ti lies 0.14 Å sideways from a site of Mo, with 6 Se at 2.49 (×2), 2.54 (×3) and 2.58 Å and 6 Mo at 3.18, 3.25, 3.27, 3.42, 3.49 and 3.56 Å. One H lies 1.31 Å beyond the sheet's outer plane of atoms, in line with a site of Se along the normal, with 1 Se at 1.48 Å. The Ti and the H are 3.75 Å apart."}, {"method": "r²SCAN+rVV10, roughly, in the small cell", "above_the_lowest_eV": 0.31, "net_spin_μB": 1, "structure": "One Ti lies 0.07 Å sideways from a site of Mo, with 6 Se at 2.50, 2.52, 2.54 (×3) and 2.57 Å and 6 Mo at 3.25, 3.29, 3.31, 3.38 and 3.41 (×2) Å. One H lies 0.16 Å beyond the sheet's outer plane of atoms, bridging two atoms, with 1 Se at 1.64 Å and 1 Mo at 1.86 Å. The Ti and the H are 3.63 Å apart."}], "the_same_neutral_atoms_as_another_defect": {"lower_by_eV": {"HSE06": 0.73, "r²SCAN+rVV10": 0.76}, "method": "HSE06", "net_spin_μB": 1, "structure": "One Ti lies 0.05 Å sideways from a site of Mo, with 1 H at 1.97 Å, 6 Se at 2.52 (×4) and 2.57 (×2) Å and 6 Mo at 3.26 (×2), 3.30, 3.32, 3.38 and 3.40 Å. One H lies in the sheet's middle plane, in a hollow, with 2 Mo at 1.87 Å and 1 Ti at 1.97 Å. The Ti and the H are 1.98 Å apart."}, "run_times": ["r²SCAN+rVV10 single point in our DFT code (48 atoms): 16 s on 4 vCPUs (AMD EPYC).", "r²SCAN+rVV10 rough relaxations of the search, up to eight in turn, in our DFT code, 16 runs (49 atoms): 176 to 3,605 s each on 4 vCPUs (AMD EPYC, Intel Xeon).", "relaxations with a learned potential, and not DFT (49 atoms): 9 s on one shared H100.", "relaxations with the learned potential PET-MAD, and not DFT (49 atoms): 112 s on 16 vCPUs (AMD EPYC).", "r²SCAN+rVV10 single point in our DFT code, 6 runs (108 to 109 atoms): 47 to 573 s each on 16 vCPUs (AMD EPYC, AMD EPYC 9755, Intel Xeon).", "r²SCAN+rVV10 relaxation in our DFT code, 17 runs (109 atoms): 182 to 1,095 s each on 16 vCPUs (AMD EPYC, Intel Xeon).", "HSE06 single point in our DFT code (108 atoms): 20 s on one H200.", "HSE06 relaxation in our DFT code, 12 runs (109 atoms): 19 to 84 s each on one H100.", "r²SCAN+rVV10 search for a lower electronic state in our DFT code, 9 runs (109 atoms): 393 to 1,219 s each on 16 vCPUs (AMD EPYC, Intel Xeon).", "HSE06 search for a lower electronic state in our DFT code, 7 runs (109 atoms): 60 to 84 s each on one H100.", "screened hybrid single point in our DFT code (108 atoms): 43 s on one H200.", "screened hybrid single point with a search for a lower electronic state in our DFT code, 4 runs (109 atoms): 54 to 144 s each on one H100.", "rev-vdW-DF2 single point in our DFT code (108 atoms): 37 s on 16 vCPUs (AMD EPYC).", "rev-vdW-DF2 relaxation with a search for a lower electronic state in our DFT code, 4 runs (109 atoms): 167 to 650 s each on 16 vCPUs (AMD EPYC, AMD EPYC 9755, Intel Xeon).", "r²SCAN+rVV10 spin–orbit single point in our DFT code (108 atoms): 20 s on one H200.", "r²SCAN+rVV10 spin–orbit single point with a search for a lower electronic state in our DFT code, 4 runs (109 atoms): 24 to 65 s each on one H100."]}